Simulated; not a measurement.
{"formula": "Fe2CoZn", "space_group": "P4/mmm", "property": "orbital make-up of the electronic states", "method": {"name": "r²SCAN, with Löwdin's projections of the states", "program": "our DFT code", "known_error": "In our tests on 61 crystals, our DFT code and VASP agreed within 0.05 eV on a centre and 1 point on a share nine times in ten, but another choice of orbitals often changes a share by 10 to 60% of itself, and typically moves a centre by 0.1 eV, or by 0.3 for an early metal's d and 0.7 for a metal's p."}, "notes": ["Our DFT code projects the states on free atoms' orbitals, made orthogonal by Löwdin's method, and our own script averages over energy, so counts and shares are approximate.", "A shell's centre is the mean energy of the middle 80% of its filled states, over all its element's atoms, and its marks are the means around their 10% and 90% points. Its count includes its share of the bonds, so a formally empty shell has one too.", "In our tests against measurement (in arXiv:1505.05245 and arXiv:2007.11150), r²SCAN put the d states of Zn and Cd 1.6 to 3.2 eV too high.", "Energies are from the Fermi level, and states are counted down to −12 eV, or −17 for Zn 3d. A shell may have gaps between its marks, so its centre is a mean and needn't be a level. Weight in a distant band can pull a mark far out, and the centre too.", "Densities of states are of both spins, and are converged to about 5%, except beside narrow peaks and in dips. Those at the Fermi level are averaged over about 0.1 eV, so beside a steep edge they take in its tail.", "The rest of the states lies in shells that aren't named, such as most elements' outer s, or in no orbital, as between the atoms. Most metals' empty p shells aren't projected on, so their neighbours' counts and shares take in part of that weight.", "The remaining notes are on the crystal's structure and ground state.", "r²SCAN puts the magnetic metals Cr, Fe and Co too low in energy beside many of their compounds, so one that has been made can seem unstable, most of all where that element is among its competing phases.", "r²SCAN can give a metal moments that are too large, or that the real one lacks, and can choose the wrong order."], "values": {"filled_shells": {"Fe 3d": {"electrons_per_atom": 6.8, "centre_eV": -2.8, "lower_mark_eV": -4.8, "upper_mark_eV": -0.9}, "Co 3d": {"electrons_per_atom": 7.8, "centre_eV": -2.69, "lower_mark_eV": -4.6, "upper_mark_eV": -1.2}, "Zn 3d": {"electrons_per_atom": 9.9, "centre_eV": -7.61, "lower_mark_eV": -7.8, "upper_mark_eV": -7.0}}, "states_at_the_fermi_level_per_eV_per_atom": 0.42, "mean_states_per_eV_per_atom_in_ranges_from_the_fermi_level": {"−1.5 to 0 eV": 0.77, "−0.3 to 0 eV": 0.48, "0 to 0.3 eV": 0.39, "0 to 1.5 eV": 0.78}, "shares_at_the_fermi_level_percent": {"Fe 3d": 54, "Co 3d": 22, "Zn 3d": 1, "the rest": 23}, "states_at_the_fermi_level_per_eV_per_atom_of_its_element": {"Fe 3d": 0.46, "Co 3d": 0.38, "Zn 3d": 0.01}}, "structure": {"cell": {"a": 3.656, "c": 3.544}, "sites": [["Fe", "2e", 0, 0.5, 0.5], ["Co", "1a", 0, 0, 0], ["Zn", "1c", 0.5, 0.5, 0]], "relaxed_in": "r²SCAN", "starting_structure": "a calculated one from the Alexandria database"}, "ground_state": {"method": "r²SCAN", "program": "our DFT code", "energy_above_hull_meV_per_atom": 88, "magnetic_order": "ferromagnetic"}, "notes_on_the_results": {"notes": ["Within 1.5 eV of the Fermi level the density of states, per eV and atom and averaged over about 0.1 eV, is highest (1.46) at +1.35 eV. Within 1.5 eV of the Fermi level it is lowest (0.37) at +0.15 eV."]}, "run_times": {"this_property": ["Our DFT code, r²SCAN single point with density of states (4 atoms, 10×10×10 k-mesh, 6,156-point k-mesh for the density of states, spin-polarised): 92 s on 4 vCPUs (Intel Xeon)."]}}